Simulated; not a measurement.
{"formula": "InRh3O6", "space_group": "Cmmm", "property": "magnetic moments under pressure", "method": {"name": "r²SCAN, from cells of slightly less and more volume with the shape and atoms relaxed, at 0 K", "program": "dft", "known_error": "In our tests of r²SCAN on three strongly magnetic metals, the net moment's fall with pressure was within 12% of the measured one in two of them, but three times too small in YFe₂, and in 29 crystals whose d ln m/d ln V was 1 or more, another meta-GGA found no magnetic order in half, and typically differed by a factor of two in the rest."}, "notes": ["The remaining notes are on the crystal's structure and ground state.", "Without a U, r²SCAN can turn an insulating oxide or halide with moments into a metal.", "r²SCAN can give a metal moments that are too large, or that the real one lacks, and can choose the wrong order."], "caution": "Some of these results are doubtful; see the notes after them.", "structure": {"cell": {"a": 7.108, "b": 10.045, "c": 3.16}, "sites": [["In", "2a", 0, 0, 0], ["Rh", "2b", 0.5, 0, 0], ["Rh", "4f", 0.25, 0.25, 0.5], ["O", "4j", 0, 0.1511, 0.5], ["O", "8p", 0.2019, 0.3697, 0]], "relaxed_in": "r²SCAN", "starting_structure": "a calculated one from the Alexandria database"}, "values": {"log_moment_slope_with_log_volume": null, "hydrostatic_bulk_modulus_GPa": 217}, "ground_state": {"method": "r²SCAN", "program": "dft", "energy_above_hull_meV_per_atom": 9, "magnetic_order": "antiferromagnetic"}, "notes_on_the_results": {"notes": ["With 2% less and more volume (steps of 0.02 in ln V), and the shape and atoms relaxed, in the same magnetic order, the pressure changes by +4.59 and −4.11 GPa, which is a bulk modulus of 217 GPa. Each 1% of volume changes a by 0.39%, b by 0.23% and c by 0.38%.", "The integral of the spin density's size, which is 0.12 μB per atom, changes by −2.28% when squeezed and by +13.14% when stretched. Those make no single slope, as where the spin state changes. The squeezed side alone gives a d ln m/d ln V of 1.14 and the stretched side 6.57, and neither counts as a result.", "Its elastic constants didn't settle whether the structure is mechanically stable, and these results are for it with its symmetry kept.", "The remaining notes are on the crystal's structure and ground state.", "The ground state leaves out spin–orbit coupling, which is strong on Rh, and can change or remove the moments, and with them the order and any gap."]}, "run_times": {"this_property": ["r²SCAN relaxation in a fixed cell, 9 runs (40 atoms, 192 k-points, spin-polarised): from 3.9 min (2 steps) to 26 min (10 steps) on 16 vCPUs, summing to 1.8 h."]}}